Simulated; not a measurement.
{"step": "HCOOH* → HCO* + OH*", "covered_by": "C6H6*, 3 in the cell, or 1.7 a nm²", "abbreviations": {"C6H6": "benzene, C6H6"}, "face": "Mo(110)", "about": "Part of a network of reactions for the thermal atomic layer deposition of Mo on itself. The slab was cut from the crystal at rev-vdW-DF2's lattice (a = 3.149 Å), and is 6.7 Å thick, with its lowest 50% of atoms held. In rev-vdW-DF2's tests of this slab with Cl, CO and an adatom, a finer k-mesh than the energies' moved an energy of adsorption by up to 0.03 eV (1.5%), a wider cell (where the site was the same) by 0.02 eV (0.8%), and more held layers by 0.02 eV (0.9%), where the percentages are of those energies' mean size. ", "method": "Plane-wave PAW DFT in our DFT code. rev-vdW-DF2 made the structures and vibrations, from starts that learned potentials proposed, and r²SCAN+rVV10, optB88-vdW and RPBE are single points on those structures. optB88-vdW is close kin to rev-vdW-DF2, so their agreement shows little. RPBE has no dispersion, so it binds large fragments too weakly, to the slab and to each other. A star marks what is adsorbed. Energies are electronic, with no zero-point energy unless they say so. PET-MAD ran with D3 dispersion. The slab is Mo100, with its lowest 50 atoms held, in a cell of 1.75 nm² by 22.5 Å, with a dipole correction. Its k-mesh is 2×2 shifted for structures and 3×3 for energies, which are extrapolated from a Gaussian smearing of 0.2 eV. Each energy had a search for lower electronic states. rev-vdW-DF2's also tested for a magnet, and the other methods have spin only where it found one. In a bond or a structure the slab's atoms are marked (s) and the layer's (l), and z is from the slab's highest atom under the layer alone. Atoms count as bonded within 1.22 times the sum of their covalent radii plus 0.1 Å, and hollows of different stacking aren't told apart. Wavenumbers are with the slab held still, so by the reduced mass the stretch of a bond to one of its atoms is too low, by up to about half where that atom is much the lighter. The layer is held still too, so the stretch of a heavy atom's bond to one of its light atoms can be several times too low. The layer's copies are spectators, and whatever the equation names is added to them. Every structure has that same count, which stay whole on the slab but are arranged anew, and its energy is taken against the layer alone, as its own search arranged it, which needn't be the lowest way. What is added can squeeze the spectators into the rest of a small cell, which can cost more than on a wide face at this coverage. Only a metal atom that is added, bare or in a complex, may bond to spectators, and not if one of its ligands is their like. Any other bond to one counts as another species, and so as another step. Whether such a layer would form, or last at a process's temperature, isn't tested here. Each reactant and product is at its lowest found, in a cell of its own with the whole layer.", "the_layer_alone_in_rev-vdW-DF2": {"copies_by_their_bonds": {"C to 1 Mo (×3); C to 2 Mo (×2); C to 3 Mo": 3}}, "search": "The learned potential PET-MAD began 18 scans and 40 guesses with the bonds half made, tried tops in 64 further arrangements of the spectators, and refined the lowest. DFT tried 3 of its lowest paths, and a lower one may exist. Moves between sites, of the spectators too, are taken to be faster than the step.", "known_errors": ["Against 15 barriers of small molecules on Ru, Rh, Ir and NiAl, derived from measurements (three are those of functionals that match molecular beams, one of them RPBE), the mean absolute error was 0.41 eV (46% of the mean size) in rev-vdW-DF2, 0.50 (55%) in r²SCAN+rVV10, 0.35 (39%) in optB88-vdW and 0.16 (18%) in RPBE. On average rev-vdW-DF2 put the 7 from the gas 0.56 eV (77%) too low, the 5 splittings on the surface 0.29 eV (31%) too low and the 3 recombinations 0.28 eV (22%) too high. In rev-vdW-DF2, 29 differences between them of over 0.2 eV (0.87 on average) were 58% off, and 86% had the right sign. So rev-vdW-DF2 missed our pass mark (0.2 eV and 25%, with differences under 50% off and 85% right in sign). RPBE met it. Trends between faces are barely tested. No measured case had a halogen, a precursor or a large ligand, or was on Mo or a silicide.", "That check is of clean faces. Among spectators only two values were checked, water's binding among O on Ru and CO's barrier to burning among O on Rh (with 0.44 of a layer, against the measured 0.5), and the mean absolute error was 0.18 eV (20% of the mean size) in rev-vdW-DF2, 0.33 (37%) in r²SCAN+rVV10, 0.18 (21%) in optB88-vdW and 0.27 (30%) in RPBE. These are too few for a pass.", "A lower arrangement may exist. A fragment that is no step's reactant has seldom had such a start.", "Of 161 random states and tops on covered faces, a search twice as long from another seed found one lower by over 0.1 eV for 29 (18%), by 1.12 eV at most, and only a higher one for 25. It found one for 1 of the 2 that had none.", "In 14 random cases with no spin in the narrower cells, VASP's r²SCAN+rVV10 gave the saddles' heights over their two ends within 0.008 eV of this program's on average (1.0% of their mean size), and 0.04 eV at worst."], "outcome": "The top is a saddle that was converged on DFT's forces, with a negative curvature along its mode. DFT relaxations from its two sides gave the structures before and after it. Those could stop at 0.05 eV/Å, so either may be a shelf and no true minimum.", "top_above_the_reactants_eV": {"covered": {"rev-vdW-DF2": 0.15, "r²SCAN+rVV10": 0.17, "optB88-vdW": 0.12, "RPBE": 0.2, "range": "0.08 eV, 50% of their mean size (0.05 eV without RPBE)"}, "clean": {"rev-vdW-DF2": 0.25, "r²SCAN+rVV10": 0.28, "optB88-vdW": 0.22, "RPBE": 0.21}}, "top_above_the_free_molecule_eV": {"covered": {"rev-vdW-DF2": -1.53, "r²SCAN+rVV10": -1.75, "optB88-vdW": -1.61, "RPBE": -0.36, "range": "1.39 eV, 106% of their mean size (0.22 eV without RPBE)", "signs": "agree"}, "clean": {"rev-vdW-DF2": -1.44, "r²SCAN+rVV10": -1.65, "optB88-vdW": -1.5, "RPBE": -0.46}}, "top_above_the_products_eV": {"covered": {"rev-vdW-DF2": 1.56, "r²SCAN+rVV10": 1.72, "optB88-vdW": 1.51, "RPBE": 1.41, "range": "0.31 eV, 20% of their mean size (0.21 eV without RPBE)"}, "clean": {"rev-vdW-DF2": 1.75, "r²SCAN+rVV10": 1.91, "optB88-vdW": 1.72, "RPBE": 1.6}}, "reaction_energy_eV": {"covered": {"rev-vdW-DF2": -1.42, "r²SCAN+rVV10": -1.55, "optB88-vdW": -1.4, "RPBE": -1.22, "range": "0.33 eV, 24% of their mean size (0.15 eV without RPBE)", "signs": "agree"}, "clean": {"rev-vdW-DF2": -1.5, "r²SCAN+rVV10": -1.63, "optB88-vdW": -1.49, "RPBE": -1.39}}, "rise_of_the_top_from_the_clean_face_eV": {"rev-vdW-DF2": -0.09, "r²SCAN+rVV10": -0.09, "optB88-vdW": -0.11, "RPBE": 0.1, "range": "0.21 eV, of values near zero (0.02 eV without RPBE)", "signs": "differ, but only by RPBE's"}, "rates": {"about": "By transition-state theory, at kT/h over the highest in free energy of the top and the two sides, with no tunnelling, diffusion or count of equivalent paths. Where two fragments meet, a constant is per site, and is to be multiplied by both coverages. The adsorbate's atoms vibrate harmonically on a rigid slab, with imaginary modes and those under 50 cm⁻¹ raised to that, which understates the entropy of what is loosely bound. They leave out the layer's own vibrations and the entropy of its arrangements.", "°C": [200, 300, 400], "forward": {"rev-vdW-DF2_zero_point_change_to_the_top_eV": -0.06, "rev-vdW-DF2_prefactor_over_the_top_at_300_°C_per_s": "1.4e+13", "log10_rate_constant_per_s": {"rev-vdW-DF2": [12.2, 12.4, 12.5], "r²SCAN+rVV10": [11.9, 12.2, 12.4], "optB88-vdW": [12.5, 12.7, 12.8], "RPBE": [11.6, 11.9, 12.2], "range": [0.9, 0.8, 0.6], "range_without_RPBE": [0.6, 0.5, 0.4]}}, "backward": {"rev-vdW-DF2_zero_point_change_to_the_top_eV": 0.02, "rev-vdW-DF2_prefactor_over_the_top_at_300_°C_per_s": "1.0e+13", "log10_rate_constant_per_s": {"rev-vdW-DF2": [-3.9, -0.9, 1.1], "r²SCAN+rVV10": [-5.5, -2.3, 0.0], "optB88-vdW": [-3.4, -0.5, 1.5], "RPBE": [-2.3, 0.4, 2.2], "range": [3.2, 2.7, 2.2], "range_without_RPBE": [2.1, 1.8, 1.5]}}, "from_the_gas": {"about": "Of an ideal gas that is trapped at every collision, and then either leaves or takes this step, on 15 sites a nm². It assumes a free way to where the path begins, which may be a ready hole in the layer, so the real chance may be orders of magnitude lower.", "collisions_per_site_and_s_at_10_Pa": [12000.0, 11000.0, 10000.0], "log10_chance_per_collision_if_the_way_in_is_free": {"rev-vdW-DF2": [0.0, 0.0, 0.0], "r²SCAN+rVV10": [0.0, 0.0, 0.0], "optB88-vdW": [0.0, 0.0, 0.0], "RPBE": [-0.7, -1.2, -1.6], "range": [0.7, 1.2, 1.6], "range_without_RPBE": [0.0, 0.0, 0.0]}}}, "in_rev-vdW-DF2": {"apart": {"HCOOH*": "O to 2 Mo; C to 1 Mo; O to 1 Mo", "HCO*": "C to 3 Mo; O to 2 Mo", "OH*": "O to 3 Mo"}, "along_the_path": {"before": {"eV_against_the_top_on_the_structures_mesh": -0.1, "parting_C2–O4_Å": 1.53, "bonded": "O to 2 Mo; C to 1 Mo; O to 1 Mo"}, "top": {"eV_against_the_top_on_the_structures_mesh": 0.0, "parting_C2–O4_Å": 1.84, "bonded": "O to 2 Mo; C to 1 Mo; O to 1 Mo"}, "after": {"eV_against_the_top_on_the_structures_mesh": -0.87, "parting_C2–O4_Å": 3.38, "bonded": "O to 2 Mo; C to 2 Mo; O to 1 Mo"}}, "at_the_top": {"bonds_to_the_slab_Å": {"O1–Mo(s)": [2.21, 2.21], "C2–Mo(s)": [2.16], "O4–Mo(s)": [2.17]}, "own_bonds_Å": {"O1–C2": 1.35, "C2–H3": 1.11, "O4–H5": 0.98}, "bader_charge_e": -1.18, "bader_charges_e": {"O1": -1.14, "C2": 0.42, "H3": 0.03, "O4": -1.03, "H5": 0.53}, "work_function_eV": {"the_layer_alone": 3.73, "with_it": 3.71}, "wavenumbers_cm-1": "344i 114 152 221 352 356 425 477 567 817 994 1077 1214 2888 3560", "to_the_nearest_spectators_Å": ["O1–H(l) 2.59", "O1–H(l) 2.93", "O4–H(l) 3.64"], "structure_Å": "O1 0.00 0.00 1.60; C2 -1.22 -0.57 1.72; H3 -1.37 -1.03 2.72; O4 -2.32 0.88 2.01; H5 -3.10 0.47 2.45; Mo(s) 0.70 -1.26 -0.09; Mo(s) -0.23 1.31 -0.17; Mo(s) -2.11 -1.28 -0.12; Mo(s) -3.00 1.33 0.00; H(l) 0.03 2.42 2.50; H(l) 2.49 -1.20 2.58; H(l) -4.18 4.00 2.13"}}, "notes": ["Some of the clean face's values are from a cell of another width."], "doubts": ["The barrier to getting through the layer from the gas has no estimate here, and may be what limits this step."], "run_times": ["a search for a fragment's layers with the learned potential PET-MAD (172 atoms): 2,164 s on 16 vCPUs (Intel Xeon).", "anneals by molecular dynamics, and relaxations with a learned potential, and not DFT (136 atoms): 90 s on one shared H100.", "relaxations with a learned potential, and not DFT (136 atoms): 2 s on one shared H100.", "rev-vdW-DF2 relaxation of a slab in our DFT code, 4 runs (136 atoms): 226 to 452 s each on 16 vCPUs (AMD EPYC).", "rev-vdW-DF2 single point on a slab in our DFT code, with a search for lower electronic states, 4 runs (136 to 141 atoms): 117 to 1,660 s each on 16 vCPUs (AMD EPYC, Intel Xeon).", "a search for a fragment's poses with the learned potential PET-MAD (105 atoms): 440 s on 16 vCPUs (AMD EPYC).", "a search for a step's saddles with the learned potential PET-MAD, 2 runs (105 to 141 atoms): 1,473 to 2,178 s each on 16 vCPUs (AMD EPYC, Intel Xeon).", "a search for a fragment's poses among spectators with the learned potential PET-MAD (141 atoms): 473 s on 16 vCPUs (Intel Xeon).", "rev-vdW-DF2 search for a saddle and its ends in our DFT code, with the learned potential PET-MAD choosing the steps (141 atoms): 2,307 s on 16 vCPUs (Intel Xeon).", "r²SCAN+rVV10 single point on a slab in our DFT code, with a search for lower electronic states, 2 runs (136 to 141 atoms): 258 to 404 s each on 16 vCPUs (AMD EPYC).", "optB88-vdW single point on a slab in our DFT code, with a search for lower electronic states, 2 runs (136 to 141 atoms): 237 to 295 s each on 16 vCPUs (Intel Xeon).", "RPBE single point on a slab in our DFT code, with a search for lower electronic states, 2 runs (136 to 141 atoms): 77 to 91 s each on 16 vCPUs (AMD EPYC).", "rev-vdW-DF2 force constants of an adsorbate by finite differences in our DFT code (141 atoms): 1,162 s on 16 vCPUs (AMD EPYC)."]}